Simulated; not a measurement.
{"formula": "Mg3AgZn2", "space_group": "P4/mmm", "property": "relaxed structure and formation energy", "method": {"name": "r²SCAN", "program": "dft", "known_error": "On alloys and other crystals with few anions or none in our tests, it missed measured formation enthalpies by 0.05 eV per atom and volumes by 1.5% on average. Its competing phases and elements may have used any of our builds. Put on one zero, their energies agreed within 0.13 meV per atom in nine of ten, but about one magnetic run in fifty ended in another state."}, "notes": ["A learned potential took the relaxation's first steps, and DFT finished it. No distortion of lower symmetry was looked for, except any that an order of spins or orbitals brings, so the crystal may be unstable against one.", "The hull is built from a list of measured and predicted phases of these elements, in the same method. Most of those were relaxed by a learned potential and then loosely by DFT, which in a few left the potential's cell as it was.", "In our tests the cohesive energies of 22 transition metals missed by 0.4 eV per atom on average, and a compound carries its elements' errors in proportion.", "The states at the Fermi level are averaged over about 0.1 eV.", "A label such as Mg1 counts that element's sites, in the structure's order.", "The formation energy is relative to hcp Mg, fcc Ag and hcp Zn.", "Our list of phases has no other structure of this formula, so none was compared."], "values": {"formation_energy_eV_per_atom": -0.117, "energy_above_hull_meV_per_atom": 45, "cohesive_energy_eV_per_atom": 1.94, "band_gap_eV": 0.0, "states_at_fermi_level_per_eV_per_atom": 0.27, "unenhanced_sommerfeld_coefficient_mJ_per_K2_per_mol_of_atoms": 0.63, "density_g_per_cm3": 4.9, "volume_Å3_per_atom": 17.58, "magnetic_order": "none", "dimensions_of_bonding": 3, "is_polar": false, "nearest_neighbours_Å": {"Mg–Zn": 2.82, "Mg–Ag": 2.85}, "neighbours": {"Mg1": "8 Zn at 2.82 Å and 6 Mg (2 at 3.19 and 4 at 3.31 Å)", "Mg2": "4 Zn at 2.84 Å, 4 Ag at 2.85 Å and 6 Mg (1 at 3.19, 1 at 3.27 and 4 at 3.31 Å)", "Ag": "8 Mg at 2.85 Å, 2 Zn at 3.24 Å and 4 Ag at 3.31 Å", "Zn": "8 Mg (4 at 2.82 and 4 at 2.84 Å), 5 Zn (1 at 3.16 and 4 at 3.31 Å) and 1 Ag at 3.24 Å"}, "lowest_mixture_of_other_formulas": [{"formula": "Mg2Ag", "space_group": "Fd-3m", "share_of_atoms": 0.5, "formation_energy_eV_per_atom": -0.16, "structure_is_from": "Alexandria"}, {"formula": "MgZn2", "space_group": "P6_3/mmc", "share_of_atoms": 0.5, "formation_energy_eV_per_atom": -0.165, "structure_is_from": "the Materials Project"}], "energy_above_that_mixture_meV_per_atom": 45}, "structure": {"cell": {"a": 3.307, "c": 9.647}, "sites": [["Mg", "1a", 0, 0, 0], ["Mg", "2g", 0, 0, 0.3305], ["Ag", "1d", 0.5, 0.5, 0.5], ["Zn", "2h", 0.5, 0.5, 0.1638]], "relaxed_in": "r²SCAN", "before_relaxation": {"source": "a calculated one from the Alexandria database", "space_group": "P4/mmm", "cell": {"a": 3.351, "c": 9.703}, "sites": [["Mg", "1a", 0, 0, 0], ["Mg", "2g", 0, 0, 0.3292], ["Ag", "1d", 0.5, 0.5, 0.5], ["Zn", "2h", 0.5, 0.5, 0.1615]]}}, "notes_on_the_results": {"notes": ["No lower state came from starting with parallel spins."]}, "run_times": {"relaxation_and_ground_state": ["The learned potential PET-MAD, first guess at the structure, which DFT may not use (6 atoms): 10 s on 4 vCPUs (Intel Xeon).", "r²SCAN single point, 5 runs (6 atoms): from 7 s (288 k-points, spin-polarised, light settings) to 16 s (864 k-points) on 4 vCPUs (Intel Xeon), summing to 56 s.", "r²SCAN relaxation (6 atoms, 384 k-points, 10 steps): 29 s on 4 vCPUs (Intel Xeon).", "r²SCAN relaxation (6 atoms, 864 k-points, 6 steps): 9 s on 16 vCPUs (AMD EPYC).", "r²SCAN single point with band energies (6 atoms, 432 k-points, bands at 205 k-points): 13 s on 4 vCPUs (Intel Xeon).", "Together these used 9.6 vCPU-minutes."]}}